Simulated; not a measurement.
{"series": "A molecule breaks one of a surface atom's bonds (the etchant: HCl; the proton's relay: none; the atom's end groups: (SH); the atom's bonds to the solid: 3; the kind of bond: one to the solid)", "what_changes": "the surface and its site, and where an atom has unlike bonds the one that breaks", "about": "These values are gathered from the members' own records, and the series may have further members that aren't given here. A pair of members is compared in the methods that have both. The methods disagree on it if two put it in opposite orders, each by more than any stated margin, and it's otherwise too close to tell if one is within that margin. Signs are counted likewise. A percentage is null where the mean size is within the margin. Agreement between methods doesn't show that they're right.", "quantities": [{"quantity": "the barrier from the lowest earlier minimum on the surface to the saddle, in eV", "methods_and_checks": [{"for": ["Ge(100)-(2×1), with one SH and one H on each dimer, and every SH on the same side of the row; site 2; (*Ge)₂(*GeH)Ge(SH); bond to *Ge (a back bond)"], "about": "Plane-wave PAW DFT on slabs in the DFT code, with no zero-point terms. A learned potential proposed the structures, r²SCAN+rVV10 converged them, and any other method is a single point on those. Where 17 saddles from the same search were set against experiments, mostly for small molecules on silicon and metals, r²SCAN+rVV10's energy from the gas was off by 0.38 eV on average (70% of their mean size), and too low in 16. Against seven measured activation energies of eliminations from silanes, halodisilanes and germanes in the gas, r²SCAN+rVV10 with zero-point terms was off by 0.18 eV on average (8%), and missed our mark on the changes between like reactions (0.28 eV off, or about 100% of their mean size). On those molecules ωB97M-V (7%) and CCSD(T) (5%) met our marks. The highest step of one atom's removal didn't predict the measured activation energies of eight whole etches of Si and SiO₂, and missed our mark. Three of those, all by halogens or their atoms, had a stage for which no path to a stable product was found, and the other five were off by 0.8 eV on average (about 80%). RPBE has no dispersion term, so can put a state that dispersion binds, as it does a large adsorbed molecule, far too high. The methods' agreement is therefore also counted without it. A value “on a cluster” is a hybrid's on the slab, corrected to the named method on a cluster that is cut from it, and so isn't independent of that hybrid's."}, {"for": ["Ge(100)-(2×1), with one SH and one H on each dimer, and every SH on the same side of the row; site 2; (*Ge)₂(*GeH)Ge(SH); bond to *GeH (a dimer bond)"], "about": "Plane-wave PAW DFT on slabs in the DFT code, with no zero-point terms. A learned potential proposed the structures, r²SCAN+rVV10 converged them, and any other method is a single point on those. Where 17 saddles from the same search were set against experiments, mostly for small molecules on silicon and metals, r²SCAN+rVV10's energy from the gas was off by 0.38 eV on average (70% of their mean size), and too low in 16. Against seven measured activation energies of eliminations from silanes, halodisilanes and germanes in the gas, r²SCAN+rVV10 with zero-point terms was off by 0.18 eV on average (8%), and missed our mark on the changes between like reactions (0.28 eV off, or about 100% of their mean size). On those molecules ωB97M-V (7%) and CCSD(T) (5%) met our marks. The highest step of one atom's removal didn't predict the measured activation energies of eight whole etches of Si and SiO₂, and missed our mark. Three of those, all by halogens or their atoms, had a stage for which no path to a stable product was found, and the other five were off by 0.8 eV on average (about 80%). RPBE has no dispersion term, so can put a state that dispersion binds, as it does a large adsorbed molecule, far too high. The methods' agreement is therefore also counted without it."}], "members": [{"member": "Ge(100)-(2×1), with one SH and one H on each dimer, and every SH on the same side of the row; site 2; (*Ge)₂(*GeH)Ge(SH); bond to *Ge (a back bond)", "note": "Its own record lists a doubt. ", "r²SCAN+rVV10": 1.27, "HSE06-D3(BJ)": 1.38, "rev-vdW-DF2": 1.19, "RPBE": 1.58, "ωB97M-V on a cluster": 1.47}, {"member": "Ge(100)-(2×1), with one SH and one H on each dimer, and every SH on the same side of the row; site 2; (*Ge)₂(*GeH)Ge(SH); bond to *GeH (a dimer bond)", "note": "Its own record lists a doubt.", "r²SCAN+rVV10": 1.36, "HSE06-D3(BJ)": 1.49, "rev-vdW-DF2": 1.27, "RPBE": 1.59, "ωB97M-V": 1.58}], "agreement": {"margin": 0.03, "all methods but RPBE and ωB97M-V on a cluster": {"on_each_member's_sign": {"agree": 2, "disagree": 0}, "on_each_pair's_order": {"agree": 1, "disagree": 0}}, "all methods": {"on_each_member's_sign": {"agree": 2, "disagree": 0}, "on_each_pair's_order": {"agree": 0, "disagree": 0, "too_close_to_tell": 1}}, "HSE06-D3(BJ) against r²SCAN+rVV10": {"on_each_member's_sign": {"agree": 2, "disagree": 0}, "on_each_pair's_order": {"agree": 1, "disagree": 0}, "mean_difference": 0.12, "mean_absolute_difference_as_percent_of_the_mean_size": 9.1, "mean_absolute_difference_in_changes_between_members_as_percent_of_their_mean_size": 22.2}, "rev-vdW-DF2 against r²SCAN+rVV10": {"on_each_member's_sign": {"agree": 2, "disagree": 0}, "on_each_pair's_order": {"agree": 1, "disagree": 0}, "mean_difference": -0.085, "mean_absolute_difference_as_percent_of_the_mean_size": 6.5, "mean_absolute_difference_in_changes_between_members_as_percent_of_their_mean_size": 11.1}, "RPBE against r²SCAN+rVV10": {"on_each_member's_sign": {"agree": 2, "disagree": 0}, "on_each_pair's_order": {"agree": 0, "disagree": 0, "too_close_to_tell": 1}, "mean_difference": 0.27, "mean_absolute_difference_as_percent_of_the_mean_size": 20.5, "mean_absolute_difference_in_changes_between_members_as_percent_of_their_mean_size": 88.9}}}, {"quantity": "the largest rise on the whole way from the reactants to the products, any desorption included, in eV", "methods_and_checks": [{"for": ["Ge(100)-(2×1), with one SH and one H on each dimer, and every SH on the same side of the row; site 2; (*Ge)₂(*GeH)Ge(SH); bond to *Ge (a back bond)"], "about": "Plane-wave PAW DFT on slabs in the DFT code, with no zero-point terms. A learned potential proposed the structures, r²SCAN+rVV10 converged them, and any other method is a single point on those. Where 17 saddles from the same search were set against experiments, mostly for small molecules on silicon and metals, r²SCAN+rVV10's energy from the gas was off by 0.38 eV on average (70% of their mean size), and too low in 16. Against seven measured activation energies of eliminations from silanes, halodisilanes and germanes in the gas, r²SCAN+rVV10 with zero-point terms was off by 0.18 eV on average (8%), and missed our mark on the changes between like reactions (0.28 eV off, or about 100% of their mean size). On those molecules ωB97M-V (7%) and CCSD(T) (5%) met our marks. The highest step of one atom's removal didn't predict the measured activation energies of eight whole etches of Si and SiO₂, and missed our mark. Three of those, all by halogens or their atoms, had a stage for which no path to a stable product was found, and the other five were off by 0.8 eV on average (about 80%). RPBE has no dispersion term, so can put a state that dispersion binds, as it does a large adsorbed molecule, far too high. The methods' agreement is therefore also counted without it. A value “on a cluster” is a hybrid's on the slab, corrected to the named method on a cluster that is cut from it, and so isn't independent of that hybrid's."}, {"for": ["Ge(100)-(2×1), with one SH and one H on each dimer, and every SH on the same side of the row; site 2; (*Ge)₂(*GeH)Ge(SH); bond to *GeH (a dimer bond)"], "about": "Plane-wave PAW DFT on slabs in the DFT code, with no zero-point terms. A learned potential proposed the structures, r²SCAN+rVV10 converged them, and any other method is a single point on those. Where 17 saddles from the same search were set against experiments, mostly for small molecules on silicon and metals, r²SCAN+rVV10's energy from the gas was off by 0.38 eV on average (70% of their mean size), and too low in 16. Against seven measured activation energies of eliminations from silanes, halodisilanes and germanes in the gas, r²SCAN+rVV10 with zero-point terms was off by 0.18 eV on average (8%), and missed our mark on the changes between like reactions (0.28 eV off, or about 100% of their mean size). On those molecules ωB97M-V (7%) and CCSD(T) (5%) met our marks. The highest step of one atom's removal didn't predict the measured activation energies of eight whole etches of Si and SiO₂, and missed our mark. Three of those, all by halogens or their atoms, had a stage for which no path to a stable product was found, and the other five were off by 0.8 eV on average (about 80%). RPBE has no dispersion term, so can put a state that dispersion binds, as it does a large adsorbed molecule, far too high. The methods' agreement is therefore also counted without it."}], "members": [{"member": "Ge(100)-(2×1), with one SH and one H on each dimer, and every SH on the same side of the row; site 2; (*Ge)₂(*GeH)Ge(SH); bond to *Ge (a back bond)", "note": "Its own record lists a doubt. ", "r²SCAN+rVV10": 1.27, "HSE06-D3(BJ)": 1.38, "rev-vdW-DF2": 1.19, "RPBE": 1.58, "ωB97M-V on a cluster": 1.47}, {"member": "Ge(100)-(2×1), with one SH and one H on each dimer, and every SH on the same side of the row; site 2; (*Ge)₂(*GeH)Ge(SH); bond to *GeH (a dimer bond)", "note": "Its own record lists a doubt.", "r²SCAN+rVV10": 1.36, "HSE06-D3(BJ)": 1.49, "rev-vdW-DF2": 1.27, "RPBE": 1.59, "ωB97M-V": 1.58}], "agreement": {"margin": 0.03, "all methods but RPBE and ωB97M-V on a cluster": {"on_each_member's_sign": {"agree": 2, "disagree": 0}, "on_each_pair's_order": {"agree": 1, "disagree": 0}}, "all methods": {"on_each_member's_sign": {"agree": 2, "disagree": 0}, "on_each_pair's_order": {"agree": 0, "disagree": 0, "too_close_to_tell": 1}}, "HSE06-D3(BJ) against r²SCAN+rVV10": {"on_each_member's_sign": {"agree": 2, "disagree": 0}, "on_each_pair's_order": {"agree": 1, "disagree": 0}, "mean_difference": 0.12, "mean_absolute_difference_as_percent_of_the_mean_size": 9.1, "mean_absolute_difference_in_changes_between_members_as_percent_of_their_mean_size": 22.2}, "rev-vdW-DF2 against r²SCAN+rVV10": {"on_each_member's_sign": {"agree": 2, "disagree": 0}, "on_each_pair's_order": {"agree": 1, "disagree": 0}, "mean_difference": -0.085, "mean_absolute_difference_as_percent_of_the_mean_size": 6.5, "mean_absolute_difference_in_changes_between_members_as_percent_of_their_mean_size": 11.1}, "RPBE against r²SCAN+rVV10": {"on_each_member's_sign": {"agree": 2, "disagree": 0}, "on_each_pair's_order": {"agree": 0, "disagree": 0, "too_close_to_tell": 1}, "mean_difference": 0.27, "mean_absolute_difference_as_percent_of_the_mean_size": 20.5, "mean_absolute_difference_in_changes_between_members_as_percent_of_their_mean_size": 88.9}}}, {"quantity": "the saddle's energy from the gas, in eV", "methods_and_checks": [{"for": ["Ge(100)-(2×1), with one SH and one H on each dimer, and every SH on the same side of the row; site 2; (*Ge)₂(*GeH)Ge(SH); bond to *Ge (a back bond)"], "about": "Plane-wave PAW DFT on slabs in the DFT code, with no zero-point terms. A learned potential proposed the structures, r²SCAN+rVV10 converged them, and any other method is a single point on those. Where 17 saddles from the same search were set against experiments, mostly for small molecules on silicon and metals, r²SCAN+rVV10's energy from the gas was off by 0.38 eV on average (70% of their mean size), and too low in 16. Against seven measured activation energies of eliminations from silanes, halodisilanes and germanes in the gas, r²SCAN+rVV10 with zero-point terms was off by 0.18 eV on average (8%), and missed our mark on the changes between like reactions (0.28 eV off, or about 100% of their mean size). On those molecules ωB97M-V (7%) and CCSD(T) (5%) met our marks. The highest step of one atom's removal didn't predict the measured activation energies of eight whole etches of Si and SiO₂, and missed our mark. Three of those, all by halogens or their atoms, had a stage for which no path to a stable product was found, and the other five were off by 0.8 eV on average (about 80%). RPBE has no dispersion term, so can put a state that dispersion binds, as it does a large adsorbed molecule, far too high. The methods' agreement is therefore also counted without it. A value “on a cluster” is a hybrid's on the slab, corrected to the named method on a cluster that is cut from it, and so isn't independent of that hybrid's."}, {"for": ["Ge(100)-(2×1), with one SH and one H on each dimer, and every SH on the same side of the row; site 2; (*Ge)₂(*GeH)Ge(SH); bond to *GeH (a dimer bond)"], "about": "Plane-wave PAW DFT on slabs in the DFT code, with no zero-point terms. A learned potential proposed the structures, r²SCAN+rVV10 converged them, and any other method is a single point on those. Where 17 saddles from the same search were set against experiments, mostly for small molecules on silicon and metals, r²SCAN+rVV10's energy from the gas was off by 0.38 eV on average (70% of their mean size), and too low in 16. Against seven measured activation energies of eliminations from silanes, halodisilanes and germanes in the gas, r²SCAN+rVV10 with zero-point terms was off by 0.18 eV on average (8%), and missed our mark on the changes between like reactions (0.28 eV off, or about 100% of their mean size). On those molecules ωB97M-V (7%) and CCSD(T) (5%) met our marks. The highest step of one atom's removal didn't predict the measured activation energies of eight whole etches of Si and SiO₂, and missed our mark. Three of those, all by halogens or their atoms, had a stage for which no path to a stable product was found, and the other five were off by 0.8 eV on average (about 80%). RPBE has no dispersion term, so can put a state that dispersion binds, as it does a large adsorbed molecule, far too high. The methods' agreement is therefore also counted without it."}], "members": [{"member": "Ge(100)-(2×1), with one SH and one H on each dimer, and every SH on the same side of the row; site 2; (*Ge)₂(*GeH)Ge(SH); bond to *Ge (a back bond)", "note": "Its own record lists a doubt. ", "r²SCAN+rVV10": 0.92, "HSE06-D3(BJ)": 1.0, "rev-vdW-DF2": 0.85, "RPBE": 1.56, "ωB97M-V on a cluster": 1.19}, {"member": "Ge(100)-(2×1), with one SH and one H on each dimer, and every SH on the same side of the row; site 2; (*Ge)₂(*GeH)Ge(SH); bond to *GeH (a dimer bond)", "note": "Its own record lists a doubt.", "r²SCAN+rVV10": 1.04, "HSE06-D3(BJ)": 1.15, "rev-vdW-DF2": 0.96, "RPBE": 1.59, "ωB97M-V": 1.34}], "agreement": {"margin": 0.03, "all methods but RPBE and ωB97M-V on a cluster": {"on_each_member's_sign": {"agree": 2, "disagree": 0}, "on_each_pair's_order": {"agree": 1, "disagree": 0}}, "all methods": {"on_each_member's_sign": {"agree": 2, "disagree": 0}, "on_each_pair's_order": {"agree": 0, "disagree": 0, "too_close_to_tell": 1}}, "HSE06-D3(BJ) against r²SCAN+rVV10": {"on_each_member's_sign": {"agree": 2, "disagree": 0}, "on_each_pair's_order": {"agree": 1, "disagree": 0}, "mean_difference": 0.095, "mean_absolute_difference_as_percent_of_the_mean_size": 9.7, "mean_absolute_difference_in_changes_between_members_as_percent_of_their_mean_size": 25.0}, "rev-vdW-DF2 against r²SCAN+rVV10": {"on_each_member's_sign": {"agree": 2, "disagree": 0}, "on_each_pair's_order": {"agree": 1, "disagree": 0}, "mean_difference": -0.075, "mean_absolute_difference_as_percent_of_the_mean_size": 7.7, "mean_absolute_difference_in_changes_between_members_as_percent_of_their_mean_size": 8.3}, "RPBE against r²SCAN+rVV10": {"on_each_member's_sign": {"agree": 2, "disagree": 0}, "on_each_pair's_order": {"agree": 0, "disagree": 0, "too_close_to_tell": 1}, "mean_difference": 0.595, "mean_absolute_difference_as_percent_of_the_mean_size": 60.7, "mean_absolute_difference_in_changes_between_members_as_percent_of_their_mean_size": 75.0}}}, {"quantity": "the adsorption energy, in eV", "methods_and_checks": [{"for": ["Ge(100)-(2×1), with one SH and one H on each dimer, and every SH on the same side of the row; site 2; (*Ge)₂(*GeH)Ge(SH); bond to *Ge (a back bond)"], "about": "Plane-wave PAW DFT on slabs in the DFT code, with no zero-point terms. A learned potential proposed the structures, r²SCAN+rVV10 converged them, and any other method is a single point on those. Where 17 saddles from the same search were set against experiments, mostly for small molecules on silicon and metals, r²SCAN+rVV10's energy from the gas was off by 0.38 eV on average (70% of their mean size), and too low in 16. Against seven measured activation energies of eliminations from silanes, halodisilanes and germanes in the gas, r²SCAN+rVV10 with zero-point terms was off by 0.18 eV on average (8%), and missed our mark on the changes between like reactions (0.28 eV off, or about 100% of their mean size). On those molecules ωB97M-V (7%) and CCSD(T) (5%) met our marks. The highest step of one atom's removal didn't predict the measured activation energies of eight whole etches of Si and SiO₂, and missed our mark. Three of those, all by halogens or their atoms, had a stage for which no path to a stable product was found, and the other five were off by 0.8 eV on average (about 80%). RPBE has no dispersion term, so can put a state that dispersion binds, as it does a large adsorbed molecule, far too high. The methods' agreement is therefore also counted without it. A value “on a cluster” is a hybrid's on the slab, corrected to the named method on a cluster that is cut from it, and so isn't independent of that hybrid's."}, {"for": ["Ge(100)-(2×1), with one SH and one H on each dimer, and every SH on the same side of the row; site 2; (*Ge)₂(*GeH)Ge(SH); bond to *GeH (a dimer bond)"], "about": "Plane-wave PAW DFT on slabs in the DFT code, with no zero-point terms. A learned potential proposed the structures, r²SCAN+rVV10 converged them, and any other method is a single point on those. Where 17 saddles from the same search were set against experiments, mostly for small molecules on silicon and metals, r²SCAN+rVV10's energy from the gas was off by 0.38 eV on average (70% of their mean size), and too low in 16. Against seven measured activation energies of eliminations from silanes, halodisilanes and germanes in the gas, r²SCAN+rVV10 with zero-point terms was off by 0.18 eV on average (8%), and missed our mark on the changes between like reactions (0.28 eV off, or about 100% of their mean size). On those molecules ωB97M-V (7%) and CCSD(T) (5%) met our marks. The highest step of one atom's removal didn't predict the measured activation energies of eight whole etches of Si and SiO₂, and missed our mark. Three of those, all by halogens or their atoms, had a stage for which no path to a stable product was found, and the other five were off by 0.8 eV on average (about 80%). RPBE has no dispersion term, so can put a state that dispersion binds, as it does a large adsorbed molecule, far too high. The methods' agreement is therefore also counted without it."}], "members": [{"member": "Ge(100)-(2×1), with one SH and one H on each dimer, and every SH on the same side of the row; site 2; (*Ge)₂(*GeH)Ge(SH); bond to *Ge (a back bond)", "note": "Its own record lists a doubt.", "r²SCAN+rVV10": -0.35, "HSE06-D3(BJ)": -0.38, "rev-vdW-DF2": -0.34, "RPBE": -0.02, "ωB97M-V on a cluster": -0.28}, {"member": "Ge(100)-(2×1), with one SH and one H on each dimer, and every SH on the same side of the row; site 2; (*Ge)₂(*GeH)Ge(SH); bond to *GeH (a dimer bond)", "note": "Its own record lists a doubt.", "r²SCAN+rVV10": -0.32, "HSE06-D3(BJ)": -0.34, "rev-vdW-DF2": -0.31, "RPBE": 0.0, "ωB97M-V": -0.23}], "agreement": {"margin": 0.03, "all methods but RPBE and ωB97M-V on a cluster": {"on_each_member's_sign": {"agree": 2, "disagree": 0}, "on_each_pair's_order": {"agree": 0, "disagree": 0, "too_close_to_tell": 1}}, "all methods": {"on_each_member's_sign": {"agree": 0, "disagree": 0, "too_close_to_tell": 2}, "on_each_pair's_order": {"agree": 0, "disagree": 0, "too_close_to_tell": 1}}, "HSE06-D3(BJ) against r²SCAN+rVV10": {"on_each_member's_sign": {"agree": 2, "disagree": 0}, "on_each_pair's_order": {"agree": 0, "disagree": 0, "too_close_to_tell": 1}, "mean_difference": -0.025, "mean_absolute_difference_as_percent_of_the_mean_size": 7.5, "mean_absolute_difference_in_changes_between_members_as_percent_of_their_mean_size": null}, "rev-vdW-DF2 against r²SCAN+rVV10": {"on_each_member's_sign": {"agree": 2, "disagree": 0}, "on_each_pair's_order": {"agree": 0, "disagree": 0, "too_close_to_tell": 1}, "mean_difference": 0.01, "mean_absolute_difference_as_percent_of_the_mean_size": 3.0, "mean_absolute_difference_in_changes_between_members_as_percent_of_their_mean_size": null}, "RPBE against r²SCAN+rVV10": {"on_each_member's_sign": {"agree": 0, "disagree": 0, "too_close_to_tell": 2}, "on_each_pair's_order": {"agree": 0, "disagree": 0, "too_close_to_tell": 1}, "mean_difference": 0.325, "mean_absolute_difference_as_percent_of_the_mean_size": 97.0, "mean_absolute_difference_in_changes_between_members_as_percent_of_their_mean_size": null}}}, {"quantity": "the reaction energy, in eV", "methods_and_checks": [{"for": ["Ge(100)-(2×1), with one SH and one H on each dimer, and every SH on the same side of the row; site 2; (*Ge)₂(*GeH)Ge(SH); bond to *Ge (a back bond)"], "about": "Plane-wave PAW DFT on slabs in the DFT code, with no zero-point terms. A learned potential proposed the structures, r²SCAN+rVV10 converged them, and any other method is a single point on those. Where 17 saddles from the same search were set against experiments, mostly for small molecules on silicon and metals, r²SCAN+rVV10's energy from the gas was off by 0.38 eV on average (70% of their mean size), and too low in 16. Against seven measured activation energies of eliminations from silanes, halodisilanes and germanes in the gas, r²SCAN+rVV10 with zero-point terms was off by 0.18 eV on average (8%), and missed our mark on the changes between like reactions (0.28 eV off, or about 100% of their mean size). On those molecules ωB97M-V (7%) and CCSD(T) (5%) met our marks. The highest step of one atom's removal didn't predict the measured activation energies of eight whole etches of Si and SiO₂, and missed our mark. Three of those, all by halogens or their atoms, had a stage for which no path to a stable product was found, and the other five were off by 0.8 eV on average (about 80%). RPBE has no dispersion term, so can put a state that dispersion binds, as it does a large adsorbed molecule, far too high. The methods' agreement is therefore also counted without it. A value “on a cluster” is a hybrid's on the slab, corrected to the named method on a cluster that is cut from it, and so isn't independent of that hybrid's."}, {"for": ["Ge(100)-(2×1), with one SH and one H on each dimer, and every SH on the same side of the row; site 2; (*Ge)₂(*GeH)Ge(SH); bond to *GeH (a dimer bond)"], "about": "Plane-wave PAW DFT on slabs in the DFT code, with no zero-point terms. A learned potential proposed the structures, r²SCAN+rVV10 converged them, and any other method is a single point on those. Where 17 saddles from the same search were set against experiments, mostly for small molecules on silicon and metals, r²SCAN+rVV10's energy from the gas was off by 0.38 eV on average (70% of their mean size), and too low in 16. Against seven measured activation energies of eliminations from silanes, halodisilanes and germanes in the gas, r²SCAN+rVV10 with zero-point terms was off by 0.18 eV on average (8%), and missed our mark on the changes between like reactions (0.28 eV off, or about 100% of their mean size). On those molecules ωB97M-V (7%) and CCSD(T) (5%) met our marks. The highest step of one atom's removal didn't predict the measured activation energies of eight whole etches of Si and SiO₂, and missed our mark. Three of those, all by halogens or their atoms, had a stage for which no path to a stable product was found, and the other five were off by 0.8 eV on average (about 80%). RPBE has no dispersion term, so can put a state that dispersion binds, as it does a large adsorbed molecule, far too high. The methods' agreement is therefore also counted without it."}], "members": [{"member": "Ge(100)-(2×1), with one SH and one H on each dimer, and every SH on the same side of the row; site 2; (*Ge)₂(*GeH)Ge(SH); bond to *Ge (a back bond)", "note": "Its own record lists a doubt. It's to the lowest product found, which is at another bond or site than the path. The path's own is +0.41 eV in r²SCAN+rVV10. ", "r²SCAN+rVV10": 0.19, "HSE06-D3(BJ)": 0.24, "rev-vdW-DF2": 0.21, "RPBE": 0.81, "ωB97M-V on a cluster": 0.23}, {"member": "Ge(100)-(2×1), with one SH and one H on each dimer, and every SH on the same side of the row; site 2; (*Ge)₂(*GeH)Ge(SH); bond to *GeH (a dimer bond)", "note": "Its own record lists a doubt.", "r²SCAN+rVV10": -0.41, "HSE06-D3(BJ)": -0.43, "rev-vdW-DF2": -0.29, "RPBE": 0.41, "ωB97M-V": -0.55}], "agreement": {"margin": 0.03, "all methods but RPBE and ωB97M-V on a cluster": {"on_each_member's_sign": {"agree": 2, "disagree": 0}, "on_each_pair's_order": {"agree": 1, "disagree": 0}}, "all methods": {"on_each_member's_sign": {"agree": 1, "disagree": 1}, "on_each_pair's_order": {"agree": 1, "disagree": 0}}, "HSE06-D3(BJ) against r²SCAN+rVV10": {"on_each_member's_sign": {"agree": 2, "disagree": 0}, "on_each_pair's_order": {"agree": 1, "disagree": 0}, "mean_difference": 0.015, "mean_absolute_difference_as_percent_of_the_mean_size": 11.7, "mean_absolute_difference_in_changes_between_members_as_percent_of_their_mean_size": 11.7}, "rev-vdW-DF2 against r²SCAN+rVV10": {"on_each_member's_sign": {"agree": 2, "disagree": 0}, "on_each_pair's_order": {"agree": 1, "disagree": 0}, "mean_difference": 0.07, "mean_absolute_difference_as_percent_of_the_mean_size": 23.3, "mean_absolute_difference_in_changes_between_members_as_percent_of_their_mean_size": 16.7}, "RPBE against r²SCAN+rVV10": {"on_each_member's_sign": {"agree": 1, "disagree": 1}, "on_each_pair's_order": {"agree": 1, "disagree": 0}, "mean_difference": 0.72, "mean_absolute_difference_as_percent_of_the_mean_size": 240.0, "mean_absolute_difference_in_changes_between_members_as_percent_of_their_mean_size": 33.3}}}]}